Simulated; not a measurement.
{"formula": "CeCuSb2", "space_group": "P4/nmm", "property": "orbital make-up of the electronic states", "method": {"name": "r²SCAN, with Löwdin's projections of the states", "program": "our DFT code", "known_error": "In our tests on 61 crystals, our DFT code and VASP agreed within 0.05 eV on a centre and 1 point on a share nine times in ten, but another choice of orbitals often changes a share by 10 to 60% of itself, and typically moves a centre by 0.1 eV, or by 0.3 for an early metal's d and 0.7 for a metal's p."}, "notes": ["Our DFT code projects the states on free atoms' orbitals, made orthogonal by Löwdin's method, and our own script averages over energy, so counts and shares are approximate.", "A shell's centre is the mean energy of the middle 80% of its filled states, over all its element's atoms, and its marks are the means around their 10% and 90% points. Its count includes its share of the bonds, so a formally empty shell has one too.", "Energies are from the Fermi level, and states are counted down to −12 eV, or −17 for Ce 5d, Sb 5s and Sb 5p. A shell may have gaps between its marks, so its centre is a mean and needn't be a level. Weight in a distant band can pull a mark far out, and the centre too.", "Densities of states are of both spins, and are converged to about 5%, except beside narrow peaks and in dips. Those at the Fermi level are averaged over about 0.1 eV, so beside a steep edge they take in its tail.", "The rest of the states lies in shells that aren't named, such as most elements' outer s, or in no orbital, as between the atoms. Most metals' empty p shells aren't projected on, so their neighbours' counts and shares take in part of that weight.", "The d shell of Ce is wide enough to take in part of the neighbours' states, so its weight in the filled states and at the Fermi level can be too high.", "These states are calculated without spin–orbit coupling, which would split Ce 4f and Sb 5p.", "The remaining notes are on the crystal's structure and ground state.", "r²SCAN leaves the 4f electron of trivalent Ce at the Fermi level, which can make an insulator a metal. A partly filled 4f shell has several states in r²SCAN, and a calculation can end in one that is up to 0.1 eV per atom above the lowest.", "r²SCAN can give a metal moments that are too large, or that the real one lacks, and can choose the wrong order."], "caution": "The crystal's structure or ground state is in some doubt; see the notes after the results.", "structure": {"origin_choice": 2, "cell": {"a": 4.358, "c": 10.228}, "sites": [["Ce", "2c", 0.25, 0.25, 0.2495], ["Cu", "2a", 0.75, 0.25, 0], ["Sb", "2b", 0.75, 0.25, 0.5], ["Sb", "2c", 0.25, 0.25, 0.8511]], "relaxed_in": "r²SCAN", "starting_structure": "a calculated one from the Materials Project"}, "values": {"filled_shells": {"Ce 5d": {"electrons_per_atom": 2.3, "centre_eV": -2.75, "lower_mark_eV": null, "upper_mark_eV": -0.7}, "Ce 4f": {"electrons_per_atom": 1.2, "centre_eV": -0.39, "lower_mark_eV": -1.7, "upper_mark_eV": -0.1}, "Cu 3d": {"electrons_per_atom": 9.8, "centre_eV": -3.12, "lower_mark_eV": -4.0, "upper_mark_eV": -2.0}, "Sb 5s": {"electrons_per_atom": 1.6, "centre_eV": -9.44, "lower_mark_eV": -10.9, "upper_mark_eV": -5.1}, "Sb 5p": {"electrons_per_atom": 3.6, "centre_eV": -2.85, "lower_mark_eV": -5.5, "upper_mark_eV": -0.8}}, "states_at_the_fermi_level_per_eV_per_atom": 0.48, "mean_states_per_eV_per_atom_in_ranges_from_the_fermi_level": {"−1.5 to 0 eV": 0.66, "−0.3 to 0 eV": 0.82, "0 to 0.3 eV": 0.27, "0 to 1.5 eV": 1.5}, "shares_at_the_fermi_level_percent": {"Ce 4f": 55, "Sb 5p": 27, "Ce 5d": 10, "Cu 3d": 4, "Sb 5s": 2, "the rest": 2}, "states_at_the_fermi_level_per_eV_per_atom_of_its_element": {"Ce 5d": 0.18, "Ce 4f": 1.05, "Cu 3d": 0.082, "Sb 5s": 0.021, "Sb 5p": 0.26}}, "ground_state": {"method": "r²SCAN", "program": "our DFT code", "energy_above_hull_meV_per_atom": 0, "magnetic_order": "antiferromagnetic", "kind_of_order_is_decided_in_this_method": false}, "notes_on_the_results": {"notes": ["Part of Ce 5d lies far down, among the s bands, which pull its lower mark down to −8.2 eV, so that isn't given as a value.", "Within 1.5 eV of the Fermi level the density of states, per eV and atom and averaged over about 0.1 eV, is highest (5.32) at the upper end of that range. Within 1.5 eV of the Fermi level it is lowest (0.24) at +0.25 eV.", "The remaining notes are on the crystal's structure and ground state.", "The magnetic order is undecided, since the lowest states are too close to rank with confidence.", "An earlier run with moments ended about 31 meV per atom below the ground state that is given, in a state of the electrons that the final runs didn't find again. So the crystal's energy is probably too high by about that, and the differences between its magnetic orders are in doubt."]}, "run_times": {"this_property": ["Our DFT code, r²SCAN single point with density of states (16 atoms, 128 k-points, 840-point k-mesh for the density of states, spin-polarised): 3.8 min on 16 vCPUs (AMD EPYC)."]}}